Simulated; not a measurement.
{"fragment": "CH3CHO", "formula": "C2H4O", "face": "RuAl(100)", "about": "Part of a network of reactions for the thermal atomic layer deposition of RuAl on itself. The slab was cut from the crystal at rev-vdW-DF2's lattice (a = 2.993 Å), and is 8.8 Å thick, with its lowest 57% of atoms held and Al outermost. In rev-vdW-DF2 it had the lowest surface energy of 8 endings of 5 low-index faces that aren't polar, each in its smallest cell, at chemical potentials midway between those of the film's equilibria with its two neighbouring solids. In rev-vdW-DF2's tests of this slab with Cl, CO and an adatom, a finer k-mesh than the energies' moved an energy of adsorption by up to 0.02 eV (0.9%), a wider cell (where the site was the same) by 0.02 eV (0.9%), and more held layers by 0.02 eV (1.2%), where the percentages are of those energies' mean size.", "method": "Plane-wave PAW DFT. rev-vdW-DF2 made the structures and vibrations, from starts that learned potentials proposed, and r²SCAN+rVV10, optB88-vdW and RPBE are single points on those structures. optB88-vdW is close kin to rev-vdW-DF2, so their agreement shows little, and RPBE has no dispersion, so it binds large fragments too weakly. A star marks what is adsorbed. Each fragment is alone in its cell on a clean face, where a film that grows is crowded and rough. Energies are electronic, with no zero-point energy unless they say so. The slab is Al48Ru36, with its lowest 48 atoms held, in a cell of 1.07 nm² by 25 Å, with a dipole correction. Its k-mesh is 2×2 shifted for structures and 3×3 for energies, which are extrapolated from a Gaussian smearing of 0.2 eV. Each energy had a search for lower electronic states. rev-vdW-DF2's also tested for a magnet, and the other methods have spin only where it found one. Free molecules and solids were relaxed in rev-vdW-DF2 too, in cells and meshes of their own, and each method has one cutoff for them and the slab. Atoms count as bonded within 1.22 times the sum of their covalent radii plus 0.1 Å, and hollows of different stacking aren't told apart. Wavenumbers are with the slab held still, so by the reduced mass the stretch of a bond to one of its atoms is too low, by up to about half where that atom is much the lighter.", "search": "The learned potential PET-MAD relaxed 112 starts, which were made by docking it at random sites. It then tried 64 changes to the lowest. Another learned potential relaxed 144 more starts. DFT relaxed 3 of the proposed structures.", "known_errors": ["Against 9 binding energies of H, O and small molecules on Ru, Rh and Ir, derived from measurements, the mean absolute error was 0.33 eV (29% of the mean size) in rev-vdW-DF2, 0.49 (43%) in r²SCAN+rVV10, 0.33 (29%) in optB88-vdW and 0.29 (25%) in RPBE. In rev-vdW-DF2, all of them were too strong. RPBE's error is mostly that of NH₃ and two alkanes, which it binds too weakly or not at all. In rev-vdW-DF2, 7 differences between them of over 0.2 eV (0.61 on average) were 25% off, and 100% had the right sign. So rev-vdW-DF2 missed our pass mark (0.2 eV and 25%, with differences under 50% off and 85% right in sign). Trends between faces are barely tested. No measured case had a halogen, a precursor or a large ligand, or was on Mo or a compound.", "A random 75 early fragments were searched again, about three times as hard and from another seed. In rev-vdW-DF2 that found a state over 0.1 eV lower (3% of a mean formation energy) in 6 of them, by at most 0.8 eV. The larger ones among them had had about 50 to 65 starts on PET-MAD, where later ones have 112."], "adsorption_energy_eV": {"reaction": "CH3CHO(g) → CH3CHO*", "rev-vdW-DF2": -1.68, "r²SCAN+rVV10": -1.59, "optB88-vdW": -1.81, "RPBE": -1.03, "range": "0.78 eV, 51% of their mean size (0.22 eV without RPBE)", "signs": "agree"}, "formation_energy_eV": {"reaction": "2 CH4(g) + H2O(g) → CH3CHO* + 3 H2(g)", "rev-vdW-DF2": 0.87, "r²SCAN+rVV10": 1.28, "optB88-vdW": 0.68, "RPBE": 1.67, "range": "0.99 eV, 88% of their mean size (0.60 eV without RPBE)", "signs": "agree"}, "desorption": {"about": "Whole, by detailed balance with an ideal gas, assuming that every collision sticks with no barrier, on 15 sites a nm². It may react sooner. The adsorbate's atoms vibrate harmonically on a rigid slab, with imaginary modes and those under 50 cm⁻¹ raised to that, which understates the entropy of what is loosely bound.", "°C": [200, 300, 400], "rev-vdW-DF2_zero_point_change_on_adsorbing_eV": 0.03, "free_energy_of_adsorption_at_10_Pa_eV": {"rev-vdW-DF2": [-0.36, -0.09, 0.18], "r²SCAN+rVV10": [-0.27, 0.0, 0.26], "optB88-vdW": [-0.49, -0.22, 0.05], "RPBE": [0.29, 0.56, 0.82]}, "log10_rate_constant_per_s": {"rev-vdW-DF2": [0.3, 3.3, 5.4], "r²SCAN+rVV10": [1.2, 4.0, 6.0], "optB88-vdW": [-1.1, 2.1, 4.3], "RPBE": [7.1, 8.9, 10.2], "range": [8.2, 6.8, 5.9], "range_without_RPBE": [2.3, 1.9, 1.7]}}, "in_rev-vdW-DF2": {"bonded": "C to 1 Al; O to 1 Al", "bonds_to_the_slab_Å": {"C5–Al(s)": [2.06], "O7–Al(s)": [1.77]}, "own_bonds_Å": {"C1–H2": 1.1, "C1–H3": 1.11, "C1–H4": 1.1, "C1–C5": 1.52, "C5–H6": 1.11, "C5–O7": 1.45}, "bader_charge_e": -1.55, "bader_charges_e": {"C1": 0.03, "H2": -0.0, "H3": -0.07, "H4": -0.02, "C5": -0.13, "H6": -0.04, "O7": -1.31}, "work_function_eV": {"clean": 3.36, "with_it": 4.01}, "largest_move_of_a_slab_atom_Å": 0.26, "wavenumbers_cm-1": "64 92 167 221 245 371 447 563 827 885 988 1059 1131 1262 1330 1394 1430 2799 2816 2923 2976", "poses_and_their_eV_above_it_on_the_structures_mesh": [["C to 1 Al; O to 1 Al", 0.0], ["C to 1 Al; O to 2 Al", 0.11]], "structure_Å": "C1 0.00 0.00 3.02; H2 0.38 0.50 3.92; H3 0.89 -0.43 2.50; H4 -0.64 -0.84 3.33; C5 -0.75 0.96 2.11; H6 -1.68 1.29 2.64; O7 0.06 2.14 1.90; Al(s) -1.27 0.24 0.26; Al(s) 0.33 2.63 0.22"}, "run_times": ["a search for a fragment's poses with the learned potential PET-MAD (91 atoms): 307 s on 16 vCPUs (AMD EPYC).", "relaxations with a learned potential, and not DFT (91 atoms): 11 s on one shared H100.", "rev-vdW-DF2 relaxation of a slab, 4 runs (84 to 91 atoms): 28 to 119 s each on 16 vCPUs (AMD EPYC, Intel Xeon).", "rev-vdW-DF2 single point on a slab, with a search for lower electronic states, 3 runs (84 to 91 atoms): 19 to 349 s each on 16 vCPUs (AMD EPYC).", "r²SCAN+rVV10 single point on a slab, with a search for lower electronic states, 2 runs (84 to 91 atoms): 89 to 153 s each on 16 vCPUs (AMD EPYC).", "optB88-vdW single point on a slab, with a search for lower electronic states, 2 runs (84 to 91 atoms): 42 to 70 s each on 16 vCPUs (AMD EPYC).", "RPBE single point on a slab, with a search for lower electronic states, 2 runs (84 to 91 atoms): 21 to 57 s each on 16 vCPUs (AMD EPYC).", "rev-vdW-DF2 force constants of an adsorbate by finite differences in the DFT code, 2 runs (91 atoms): 262 to 496 s each on 16 vCPUs (AMD EPYC)."]}